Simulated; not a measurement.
{"formula": "Sb8Te3", "space_group": "R-3m", "property": "relaxed structure and formation energy", "method": {"name": "r²SCAN+rVV10", "program": "dft", "known_error": "On layered crystals in our tests, it missed measured formation enthalpies by 0.08 eV per atom and volumes by 1.9% on average. Its competing phases and elements may have used any of our builds. Put on one zero, their energies agreed within 0.13 meV per atom in nine of ten, but about one magnetic run in fifty ended in another state."}, "notes": ["A learned potential took the relaxation's first steps, and DFT finished it. No distortion of lower symmetry was looked for, except any that an order of spins or orbitals brings, so the crystal may be unstable against one.", "The values with spin–orbit coupling rest on a further run, with no atom moved. All the others leave it out.", "The hull is built from a list of measured and predicted phases of these elements, in the same method. Most of those were relaxed by a learned potential and then loosely by DFT, which in a few left the potential's cell as it was.", "The states at the Fermi level are averaged over about 0.1 eV.", "A label such as Sb1 counts that element's sites, in the structure's order.", "The formation energy is relative to rhombohedral Sb and trigonal Te.", "Our list of phases has no other structure of this formula, so none was compared.", "The relaxed crystal is itself among the listed phases, one from the Materials Project."], "structure": {"cell": {"a": 4.313, "c": 64.72}, "sites": [["Sb", "6c", 0, 0, 0.0958], ["Sb", "6c", 0, 0, 0.1784], ["Sb", "6c", 0, 0, 0.3636], ["Sb", "6c", 0, 0, 0.4526], ["Te", "3a", 0, 0, 0], ["Te", "6c", 0, 0, 0.277]], "relaxed_in": "r²SCAN+rVV10", "before_relaxation": {"source": "a calculated one from the Materials Project", "space_group": "R-3m", "cell": {"a": 4.375, "c": 64.826}, "sites": [["Sb", "6c", 0, 0, 0.0954], ["Sb", "6c", 0, 0, 0.1784], ["Sb", "6c", 0, 0, 0.3637], ["Sb", "6c", 0, 0, 0.4523], ["Te", "3a", 0, 0, 0], ["Te", "6c", 0, 0, 0.2768]]}}, "values": {"formation_energy_eV_per_atom": -0.055, "energy_above_hull_meV_per_atom": 4, "cohesive_energy_eV_per_atom": 2.77, "band_gap_eV": 0.0, "states_at_fermi_level_per_eV_per_atom": 0.06, "unenhanced_sommerfeld_coefficient_mJ_per_K2_per_mol_of_atoms": 0.13, "density_g_per_cm3": 6.48, "volume_Å3_per_atom": 31.59, "magnetic_order": "none", "formation_energy_with_spin_orbit_eV_per_atom": -0.052, "band_gap_with_spin_orbit_eV": 0.0, "states_at_fermi_level_with_spin_orbit_per_eV_per_atom": 0.03, "dimensions_of_bonding": 2, "is_polar": false, "nearest_neighbours_Å": {"Sb–Sb": 2.91, "Sb–Te": 3.01}, "neighbours": {"Sb1": "3 Sb at 2.92 Å and 3 Te at 3.56 Å", "Sb2": "6 Sb (3 at 2.91 and 3 at 3.40 Å) [octahedron, uneven bonds, angles 79 to 95°]", "Sb3": "6 Te (3 at 3.01 and 3 at 3.17 Å) [SbTe₆ octahedron]", "Sb4": "6 Sb (3 at 2.92 and 3 at 3.40 Å) [octahedron, uneven bonds, angles 79 to 95°]", "Te1": "6 Sb at 3.17 Å [TeSb₆ octahedron, angles 86 to 94°]", "Te2": "6 Sb (3 at 3.01 and 3 at 3.56 Å)"}, "lowest_mixture_of_other_formulas": [{"formula": "Sb8Te9", "space_group": "R-3m", "share_of_atoms": 0.515, "formation_energy_eV_per_atom": -0.115}, {"formula": "Sb", "share_of_atoms": 0.485}], "energy_above_that_mixture_meV_per_atom": 4}, "notes_on_the_results": {"notes": ["Through its 3 Te, Sb1 shares edges with 3 Sb, and corners with 9 Sb (Sb–Te–Sb 74 to 168°). Through its 6 Te, Sb3 shares edges with 12 Sb, and corners with 6 Sb (Sb–Te–Sb 168 to 180°).", "The strongest bonds, judged by their lengths, form layers, and the shortest contact between those is Sb–Sb at 3.40 Å.", "No moments survive from a start with parallel spins.", "It has no gap, as the valence and conduction bands overlap, by at least 0.22 eV.", "With spin–orbit coupling it has no gap, as the valence and conduction bands touch. Without it there is none, as they overlap by at least 0.22 eV."]}, "run_times": {"relaxation_and_ground_state": ["r²SCAN+rVV10 single point, 3 runs (11 atoms, 49 k-points): from 10 s (light settings) to 19 s (spin-polarised, light settings) on 4 vCPUs (Intel Xeon), summing to 41 s.", "r²SCAN+rVV10 relaxation, 3 runs (11 atoms): from 28 s (169 k-points, 2 steps) to 34 s (49 k-points, 10 steps) on 4 vCPUs (Intel Xeon), summing to 94 s.", "r²SCAN+rVV10 single point with band energies, 4 runs (11 atoms, 100 k-points): from 12 s (bands at 49 k-points) to 42 s (bands at 269 k-points) on 4 vCPUs, summing to 98 s.", "r²SCAN+rVV10 single point with density of states (11 atoms, 64 k-points, 512-point k-mesh for the density of states): 20 s on 4 vCPUs (AMD EPYC).", "r²SCAN+rVV10+SOC single point with density of states (11 atoms, 64 k-points, 512-point k-mesh for the density of states): 9 s on one H100 GPU.", "r²SCAN+rVV10+SOC single point with band energies (11 atoms, 64 k-points, bands at 10 k-points): 26 s on 4 vCPUs (Intel Xeon 6975P-C).", "Together these used 19 vCPU-minutes and 9 s of an H100."]}}